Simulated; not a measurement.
{"property": "hyperfine couplings of a paramagnetic defect, as ESR and ENDOR would see them", "host": "bixbyite Y₂O₃", "formula": "Y2O3", "defect": "Fe on a site of Y", "symbol": "Fe_Y", "charge": -1, "spin_S": "2", "lies_on": "site 1 of Y's 2 kinds (6 O at a mean 2.28 Å in the crystal)", "method": "Every coupling is calculated by DFT, and not measured, in the plane-wave PAW program VASP 6.6.1 (a patched build), with the tensors as in Szász, Hornos, Marsman and Gali (Phys. Rev. B 88, 075202). Each is under its method's name: the screened hybrid HSE06; DD-PBE0, an unscreened hybrid with a share of 1/ε∞ = 0.267 of exact exchange (with ε∞ from r²SCAN in our DFT code); the meta-GGA r²SCAN; or the GGA PBEsol. With less exact exchange a trapped carrier tends to spread further. The cell has 160 sites, on r²SCAN's lattice from our DFT code, with the Γ point alone, a cutoff of 400 eV and the PAW files Fe_pv, O and Y_sv. The starting structure and the spin came from an earlier search over sites, shapes and spins, in r²SCAN and HSE06 in our DFT code. HSE06 relaxed it at that spin, aiming at forces under 0.05 eV/Å. Each method was then made self-consistent at that one structure and spin, from HSE06's orbitals. The contact term includes VASP's perturbative term for the core's polarisation at Fe and O, which VASP finds with a GGA's potential in every method. No zero-field splitting is given, since this method can't give one for spins on heavier atoms or on separate anions. The calculation is scalar-relativistic, with no spin–orbit coupling, and so has no g shift and no orbital term. It has no vibrations either. Nuclear spins, moments and abundances are from EasySpin's table, after Stone (IAEA INDC(NDS)-0658 and 0650).", "lab_check": "For transition-metal guests' own nuclei, the method missed its check against 28 measured couplings: HSE06's median error in a coupling's size was 39%, with 8 within 30%. DD-PBE0's was 39%, r²SCAN's 51% and PBEsol's 48%. Even the 16 d³ and d⁵ ions of V to Fe, which have little orbital moment, were all too small in size in HSE06, by 30 to 57%. The 5 d⁷ and d⁸ ions of Co, Ni and Cu, whose orbital term is left out, were all too large, by 15 to 216%. For nuclei other than transition-metal guests' own, the method passed its check against 73 measured couplings of 45 centres: HSE06's median error in a coupling's size was 7%, with 65 within 30%. DD-PBE0's was 7%, r²SCAN's 10% and PBEsol's 19%. HSE06's median error in 16 measured quadrupole couplings' sizes was 8%, and 58 of 71 centres had the point group of their source's model. Signs weren't checked, and many of the measured values were read from abstracts or from others' tables. Another 8 measured centres have no finished calculation.", "known_error": "In tests in HSE06 on a few centres, the largest coupling of the atom with the most spin changed by up to 7% in a cell twice as large (5 centres, in SiC, AlN, Si₃N₄ and HfO₂), by up to 3% with a higher cutoff and finer grids (9 centres), and by under 1% when relaxed further (10). In the first two of those tests, weaker couplings changed by up to 11% and 6%. All of those were at the Γ point. For five more centres in smaller cells of InGaZnO₄, In₂O₃ and ZnO, three of them at a mean-value point, the higher cutoff and finer grids changed none by over 4%. In narrower gaps the spin reaches further, and the errors are larger: for Se⁺ in Si, in PBEsol, 512 sites on a mesh changed the nearest Si's coupling by about 20%, and a weaker one by over a factor of two. Each PAW file was tested on a few small radicals or free ions, against all-electron X2C in PySCF in the same functional, with the coupling's operator by our own code. Each isotope below has VASP's error in a for the worst test with s-like spin, and for the worst with pure p or d spin, whose a comes from polarisation alone, where there was such a test. Those errors are percentages of the all-electron HSE06 value, and a positive one lies on the side away from zero. With p or d spin, much of r²SCAN's and PBEsol's difference from HSE06 in a is this error in the core's treatment, so b and the atoms' spins compare the functionals more fairly. The field gradients weren't tested in that way. Quadrupole couplings of B, Zn, Ga, Ge and In may be somewhat off. Searching 47 defects again, with three times the random moves, found a state that was over 0.1 eV lower at 5 of their 154 stable charges (3%), all in oxides.", "definitions": "Couplings are for H = S·A·I, with the state's whole spin S, and include the sign of the isotope's magnetic moment. The isotropic part a is the contact term. The axial part b is half of the dipolar principal value of largest size, so an axial tensor has a + 2b along its axis and a − b across it. At g = 2, 28.0 MHz splits a line by 1 mT. Vzz is the electric field gradient's principal value of largest size, and η is |Vxx − Vyy|/|Vzz|. In the methods other than HSE06, b and Vzz are from the principal values whose axes lie nearest to HSE06's. An atom's spin is the net spin, in electrons, of all the space that is nearer to it than to any other atom, so a vacancy's is shared among its neighbours. The parts by angular momentum are those within its PAW sphere, which misses much of a diffuse orbital and can take in some of a neighbour's. Places are in Å from the defect's middle. They and the axes are in the Cartesian frame of the primitive cell below. A small v is a vacancy.", "notes": ["Spin lies in the d shell of Fe. Except in high-spin d⁵ and octahedral d³, the missing orbital term can change its couplings by up to a factor of three, or even their sign."], "structure_in_HSE06": {"in_words": "One Fe lies on a 6-fold site of Y, with 6 O at 2.22 to 2.31 Å.", "atoms_as_element_x_y_z_spin": ["Fe 0.00 0.00 0.00 3.77", "O -1.35 1.01 -1.44 0.04", "O 1.36 -1.01 1.45 0.04", "O -1.50 -1.38 1.05 0.03", "O 1.06 -1.49 -1.40 0.03", "O 1.51 1.39 -1.05 0.03", "O -1.05 1.50 1.40 0.03"]}, "spin_on_all_atoms_by_element": {"HSE06": {"Fe": 3.77, "O": 0.22, "Y": 0.01}, "DD-PBE0": {"Fe": 3.77, "O": 0.22, "Y": 0.01}, "r²SCAN": {"Fe": 3.72, "O": 0.27, "Y": 0.01}, "PBEsol": {"Fe": 3.64, "O": 0.34, "Y": 0.02}}, "isotopes": {"⁵⁷Fe": {"I": "1/2", "γ/2π_MHz/T": 1.379, "natural_abundance_percent": 2.119, "tests_on_radicals": {"with pure d spin": {"all_electron_a_in_HSE06_MHz": -40.0, "VASP's_error_percent": {"HSE06": -3, "r²SCAN": 23, "PBEsol": 2}}}}, "¹⁷O": {"I": "5/2", "γ/2π_MHz/T": -5.774, "Q_barn": -0.0256, "natural_abundance_percent": 0.038, "tests_on_radicals": {"with s-like spin": {"all_electron_a_in_HSE06_MHz": -275, "VASP's_error_percent": {"HSE06": 3, "r²SCAN": 15, "PBEsol": 6}}, "with pure p spin": {"all_electron_a_in_HSE06_MHz": -58.8, "VASP's_error_percent": {"HSE06": 5, "r²SCAN": 69, "PBEsol": 19}}, "VASP's_error_in_b_in_HSE06_percent": 2}}}, "about_the_shells": "No symmetry was imposed on the runs. The approximate point group has those of the crystal's operations that keep the nearby atoms within 0.07 Å (0.2 Å in a flexible network, if its bonds match), and the main spins and their couplings within 15%, in HSE06 or on a mesh if one was run. Spins and tensors are averaged over it, since the supercell and its k-point often have less symmetry than the defect. Where they split like nuclei by more than that, the group found is too low. A shell is the nuclei of one element that lie about as far from the defect's middle and whose principal values match within about 5% of the largest, by symmetry or by chance. Its values are their mean, and its place, neighbours and axis are those of one of them. Only the defect's own atoms, those with the most spin and the most strongly coupled are given, and none that lies nearly as close to the defect's image in the next cell. The values are for one frozen structure, whose spin can be gathered on fewer atoms than ESR finds. A real centre that hops or tunnels between like distortions shows their average, and one on another of the host's sites may differ.", "approximate_point_group": "Ci", "shells": [{"nucleus": "⁵⁷Fe", "count": 1, "role": "the defect's own and the one with the most spin in HSE06", "place_Å": "0.00 0.00 0.00", "neighbours": "6 O at 2.22 to 2.31 Å", "spin_on_each_atom": {"HSE06": 3.767, "DD-PBE0": 3.773, "r²SCAN": 3.717, "PBEsol": 3.637}, "spin_in_its_sphere_in_HSE06": {"s": 0.015, "p": 0.012, "d": 3.684}, "isotropic_a_MHz": {"HSE06": -22.7, "DD-PBE0": -22.9, "r²SCAN": -19.8, "PBEsol": -19.3}, "core's_part_of_a_in_HSE06_MHz": -32.0, "axial_b_MHz": {"HSE06": -5.41, "DD-PBE0": -5.42, "r²SCAN": -4.86, "PBEsol": -4.96}, "principal_values_in_HSE06_MHz": [-33.6, -21.2, -13.5], "axis_of_b_in_HSE06": "0.53 0.68 0.51"}, {"nucleus": "¹⁷O", "count": 2, "place_Å": "1.36 -1.01 1.45", "from_the_nearest_atom_with_the_most_spin_Å": 2.23, "neighbours": "1 Fe at 2.23 Å and 3 Y at 2.24 to 2.30 Å", "spin_on_each_atom": {"HSE06": 0.042, "DD-PBE0": 0.041, "r²SCAN": 0.053, "PBEsol": 0.064}, "spin_in_its_sphere_in_HSE06": {"s": 0.003, "p": 0.028}, "isotropic_a_MHz": {"HSE06": -6.97, "DD-PBE0": -6.93, "r²SCAN": -8.62, "PBEsol": -7.33}, "core's_part_of_a_in_HSE06_MHz": 1.14, "axial_b_MHz": {"HSE06": -1.26, "DD-PBE0": -1.25, "r²SCAN": -1.46, "PBEsol": -1.46}, "principal_values_in_HSE06_MHz": [-9.5, -5.85, -5.57], "axis_of_b_in_HSE06": "0.64 -0.44 0.63", "quadrupole_coupling_eQVzz/h_MHz": {"HSE06": -1.82, "DD-PBE0": -1.82, "r²SCAN": -1.98, "PBEsol": -1.98}, "η_in_HSE06": 0.11}, {"nucleus": "¹⁷O", "count": 4, "place_Å": "1.51 1.39 -1.05", "from_the_nearest_atom_with_the_most_spin_Å": 2.3, "neighbours": "3 Y at 2.22 to 2.28 Å and 1 Fe at 2.30 Å", "spin_on_each_atom": {"HSE06": 0.033, "DD-PBE0": 0.032, "r²SCAN": 0.039, "PBEsol": 0.05}, "spin_in_its_sphere_in_HSE06": {"s": 0.003, "p": 0.023}, "isotropic_a_MHz": {"HSE06": -6.61, "DD-PBE0": -6.56, "r²SCAN": -7.8, "PBEsol": -7.13}, "core's_part_of_a_in_HSE06_MHz": 0.91, "axial_b_MHz": {"HSE06": -1.41, "DD-PBE0": -1.4, "r²SCAN": -1.59, "PBEsol": -1.66}, "principal_values_in_HSE06_MHz": [-9.43, -5.55, -4.85], "axis_of_b_in_HSE06": "0.64 0.62 -0.46", "quadrupole_coupling_eQVzz/h_MHz": {"HSE06": -1.83, "DD-PBE0": -1.84, "r²SCAN": -1.99, "PBEsol": -2.01}, "η_in_HSE06": 0.06}], "agreement_between_methods": {"about": "Each is against HSE06. The overlap is 1 − Σ|s − s′|/Σ(|s| + |s′|) over all atoms, and is 1 where their spins are the same. The counts and the mean are over the shells above that have a principal value of 5 MHz or more in HSE06, and the mean is of the changes' sizes, in the principal value whose axis lies nearest to that of HSE06's largest. DD-PBE0 has nearly HSE06's share of exact exchange in this host, so their agreement is little test.", "DD-PBE0": {"overlap_of_the_atoms'_spins": 1.0, "shells_with_the_same_sign_of_a": "3 of 3", "same_strongest_shell": true, "mean_change_in_the_largest_principal_value_percent": 1}, "r²SCAN": {"overlap_of_the_atoms'_spins": 0.99, "shells_with_the_same_sign_of_a": "3 of 3", "same_strongest_shell": true, "mean_change_in_the_largest_principal_value_percent": 17}, "PBEsol": {"overlap_of_the_atoms'_spins": 0.97, "shells_with_the_same_sign_of_a": "3 of 3", "same_strongest_shell": true, "mean_change_in_the_largest_principal_value_percent": 11}}, "host_crystal": {"space_group": "Ia-3", "primitive_cell_Å": ["5.3045 5.3045 5.3045", "5.3045 -5.3045 -5.3045", "-5.3045 5.3045 -5.3045"], "supercell_matrix": [[-1, 1, 0], [0, -1, 1], [1, 2, 1]], "nearest_image_Å": 15}, "run_times": ["a rough start in PBEsol or PBEsol+U, an HSE06 relaxation, and the couplings in HSE06 and then in the three other methods, in VASP (160 atoms): 7,785 s on 32 vCPUs (Intel Xeon)."]}